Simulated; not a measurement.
{"formula": "C14H9F3N4O", "space_group": "P-1", "property": "electric field gradients and quadrupole couplings", "method": {"name": "r²SCAN+rVV10", "program": "dft", "known_error": "In our tests on 74 crystals, 83 quadrupole couplings of various elements lay typically 10% from the measured ones, and within 25% four times in five, though small ones can be far off."}, "notes": ["The gradients are for atoms at rest. Vzz is the tensor's principal value of largest size. A coupling is the size of eQVzz/h, for the isotope's tabulated quadrupole moment Q (Stone, IAEA, INDC(NDS)-0833, 2021). A site's number counts its element's sites in the structure's order.", "Our tests had no ²H, and no ¹⁴N in a molecule. Where water or a CH₃, NH₃ or NH₄ group turns, a measured coupling is an average, and can be far smaller.", "The remaining notes are on the crystal's structure and ground state.", "In a crystal of molecules, the gap in r²SCAN+rVV10 was typically 35 to 45% narrower than by G₀W₀ in our tests."], "caution": "Some of these results are doubtful; see the notes after them.", "structure": {"cell": {"a": 7.601, "b": 7.88, "c": 10.44, "alpha": 86.35, "beta": 76.98, "gamma": 86.1}, "sites": [["C", "2i", 0.0543, 0.2213, 0.418], ["C", "2i", 0.0675, 0.4946, 0.7163], ["C", "2i", 0.1041, 0.5014, 0.3123], ["C", "2i", 0.1166, 0.7729, 0.6096], ["C", "2i", 0.1166, 0.2711, 0.0414], ["C", "2i", 0.1233, 0.1142, 0.1022], ["C", "2i", 0.1642, 0.3572, 0.3788], ["C", "2i", 0.1766, 0.6311, 0.6776], ["C", "2i", 0.218, 0.6466, 0.278], ["C", "2i", 0.2733, 0.371, 0.0142], ["C", "2i", 0.2878, 0.0543, 0.136], ["C", "2i", 0.3802, 0.6699, 0.3177], ["C", "2i", 0.4285, 0.8302, 0.27], ["C", "2i", 0.4217, 0.0786, 0.6995], ["H", "2i", -0.0062, 0.3267, 0.0158], ["H", "2i", 0.008, 0.036, 0.1273], ["H", "2i", 0.1026, 0.1114, 0.4707], ["H", "2i", 0.1139, 0.3839, 0.769], ["H", "2i", 0.2028, 0.8786, 0.5787], ["H", "2i", 0.2972, 0.3507, 0.4008], ["H", "2i", 0.3068, 0.6287, 0.704], ["H", "2i", 0.4493, 0.5863, 0.3782], ["H", "2i", 0.4617, 0.6389, 0.9606], ["O", "2i", 0.281, 0.5179, 0.962], ["N", "2i", 0.1715, 0.7839, 0.2089], ["N", "2i", 0.2999, 0.8954, 0.2042], ["N", "2i", 0.4228, 0.2927, 0.0509], ["N", "2i", 0.4334, 0.1392, 0.1103], ["F", "2i", 0.2842, 0.0492, 0.8026], ["F", "2i", 0.3499, 0.1746, 0.6102], ["F", "2i", 0.4798, 0.9284, 0.6453]], "relaxed_in": "r²SCAN+rVV10", "starting_structure": "a measured one from the Crystallography Open Database"}, "values": {"sites": {"C1": {"Vzz_1e21_V_per_m2": 2.92, "asymmetry": 0.18}, "C2": {"Vzz_1e21_V_per_m2": 3.01, "asymmetry": 0.14}, "C3": {"Vzz_1e21_V_per_m2": 2.44, "asymmetry": 0.59}, "C4": {"Vzz_1e21_V_per_m2": 2.97, "asymmetry": 0.16}, "C5": {"Vzz_1e21_V_per_m2": 3.28, "asymmetry": 0.38}, "C6": {"Vzz_1e21_V_per_m2": 3.36, "asymmetry": 0.48}, "C7": {"Vzz_1e21_V_per_m2": 2.8, "asymmetry": 0.19}, "C8": {"Vzz_1e21_V_per_m2": 2.98, "asymmetry": 0.11}, "C9": {"Vzz_1e21_V_per_m2": 1.72, "asymmetry": 0.92}, "C10": {"Vzz_1e21_V_per_m2": 2.77, "asymmetry": 0.95}, "C11": {"Vzz_1e21_V_per_m2": -1.98, "asymmetry": 0.54}, "C12": {"Vzz_1e21_V_per_m2": 1.87, "asymmetry": 0.24}, "C13": {"Vzz_1e21_V_per_m2": 2.04, "asymmetry": 0.62}, "C14": {"Vzz_1e21_V_per_m2": -3.54, "asymmetry": 0.09}, "H1": {"Vzz_1e21_V_per_m2": 2.68, "asymmetry": 0.06, "isotope": "2H", "quadrupole_coupling_size_MHz": 0.185, "highest_NQR_line_MHz": 0.142}, "H2": {"Vzz_1e21_V_per_m2": 2.85, "asymmetry": 0.04, "isotope": "2H", "quadrupole_coupling_size_MHz": 0.197, "highest_NQR_line_MHz": 0.15}, "H3": {"Vzz_1e21_V_per_m2": 2.92, "asymmetry": 0.06, "isotope": "2H", "quadrupole_coupling_size_MHz": 0.202, "highest_NQR_line_MHz": 0.155}, "H4": {"Vzz_1e21_V_per_m2": 2.9, "asymmetry": 0.05, "isotope": "2H", "quadrupole_coupling_size_MHz": 0.2, "highest_NQR_line_MHz": 0.153}, "H5": {"Vzz_1e21_V_per_m2": 2.93, "asymmetry": 0.06, "isotope": "2H", "quadrupole_coupling_size_MHz": 0.202, "highest_NQR_line_MHz": 0.155}, "H6": {"Vzz_1e21_V_per_m2": 2.92, "asymmetry": 0.07, "isotope": "2H", "quadrupole_coupling_size_MHz": 0.202, "highest_NQR_line_MHz": 0.155}, "H7": {"Vzz_1e21_V_per_m2": 2.9, "asymmetry": 0.05, "isotope": "2H", "quadrupole_coupling_size_MHz": 0.2, "highest_NQR_line_MHz": 0.153}, "H8": {"Vzz_1e21_V_per_m2": 3.03, "asymmetry": 0.06, "isotope": "2H", "quadrupole_coupling_size_MHz": 0.209, "highest_NQR_line_MHz": 0.16}, "H9": {"Vzz_1e21_V_per_m2": 2.3, "asymmetry": 0.25, "isotope": "2H", "quadrupole_coupling_size_MHz": 0.159, "highest_NQR_line_MHz": 0.129}, "O": {"Vzz_1e21_V_per_m2": -12.6, "asymmetry": 0.72, "isotope": "17O", "quadrupole_coupling_size_MHz": 7.82, "highest_NQR_line_MHz": 2.17}, "N1": {"Vzz_1e21_V_per_m2": -9.17, "asymmetry": 0.84, "Vzz_axis": "at 35° to its shortest bond (to C)", "isotope": "14N", "quadrupole_coupling_size_MHz": 4.53, "highest_NQR_line_MHz": 4.35}, "N2": {"Vzz_1e21_V_per_m2": -6.88, "asymmetry": 0.32, "Vzz_axis": "at 89° to its shortest bond (to N)", "isotope": "14N", "quadrupole_coupling_size_MHz": 3.4, "highest_NQR_line_MHz": 2.83}, "N3": {"Vzz_1e21_V_per_m2": 6.39, "asymmetry": 0.71, "Vzz_axis": "towards a neighbouring N", "isotope": "14N", "quadrupole_coupling_size_MHz": 3.16, "highest_NQR_line_MHz": 2.93}, "N4": {"Vzz_1e21_V_per_m2": -10.4, "asymmetry": 0.37, "Vzz_axis": "at 45° to its shortest bond (to C)", "isotope": "14N", "quadrupole_coupling_size_MHz": 5.14, "highest_NQR_line_MHz": 4.33}, "F1": {"Vzz_1e21_V_per_m2": 27.9, "asymmetry": 0.04}, "F2": {"Vzz_1e21_V_per_m2": 27.7, "asymmetry": 0.02}, "F3": {"Vzz_1e21_V_per_m2": 27.6, "asymmetry": 0.0}}}, "ground_state": {"method": "r²SCAN+rVV10", "program": "dft", "energy_above_hull_meV_per_atom": 329, "magnetic_order": "none"}, "notes_on_the_results": {"notes": ["By Löwdin's projections, N1's p orbital along the axis of Vzz holds 1.54 electrons, and the two across it 1.11 each on average; N2's p orbital along the axis of Vzz holds 1.47 electrons, and the two across it 1.14 each on average; N4's p orbital along the axis of Vzz holds 1.58 electrons, and the two across it 1.09 each on average. These counts move charge from anions to cations, so they compare only between sites with like neighbours, and to about 0.03 electron. In our tests such counts followed large changes of a gradient, but not always those of about 10%.", "Where the asymmetry is near 1, Vzz's sign and axis say little.", "The remaining notes are on the crystal's structure and ground state.", "Its volume ends 8% smaller and its cell's c ends 7% shorter than in the measured structure from which it began. The calculation leaves out thermal and zero-point expansion."]}, "run_times": {"this_property": ["r²SCAN+rVV10 single point with electric field gradients (62 atoms, 72 k-points): 28 s on 16 vCPUs (AMD EPYC).", "r²SCAN+rVV10 single point (62 atoms, 72 k-points): 36 s on 16 vCPUs (AMD EPYC).", "Together these used 17 vCPU-minutes."]}}